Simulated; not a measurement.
{"formula": "LaMg3", "space_group": "Fm-3m", "property": "pair of antisites", "of": {"defect": "La and Mg on each other's sites", "charge": 0}, "method": {"name": "r²SCAN supercell, relaxed in a fixed cell", "program": "dft", "known_error": "It wasn't checked against measurement; in our tests larger cells changed it by up to 0.52 eV, and may change it by more where the two atoms aren't neighbours or leave their sites."}, "notes": ["Two nearby atoms of unlike elements, from among La and Mg, were exchanged in a supercell of 48 atoms that repeats every 10.6 Å, and all atoms were relaxed in the fixed cell.", "An element's sites are numbered in the order in which the structure lists them."], "caution": "The crystal's structure or ground state is in some doubt; see the notes after the results.", "values": {"energy_to_exchange_two_nearby_atoms_eV": 1.62}, "structure": {"cell": {"a": 7.501}, "sites": [["La", "4a", 0, 0, 0], ["Mg", "4b", 0.5, 0.5, 0.5], ["Mg", "8c", 0.25, 0.25, 0.25]], "relaxed_in": "r²SCAN", "starting_structure": "a measured one from the Crystallography Open Database"}, "ground_state": {"method": "r²SCAN", "program": "dft", "energy_above_hull_meV_per_atom": 0, "magnetic_order": "none"}, "notes_on_the_results": {"notes": ["The cheapest pair is La–Mg2 (3.25 Å), whose exchange takes 1.62 eV.", "The mean distance to the atoms that were nearest to each site goes from 3.25 to 3.07 Å with Mg on La's site (7 Mg and 1 La, which end at 2.90 to 3.39 Å) and from 3.25 to 3.35 Å with La on Mg2's site (5 Mg and 3 La, which end at 3.28 to 3.51 Å).", "The final run's finer k-points lowered the swap's energy by 0.20 eV, which is included. A learned potential (PET-OMat) gave DFT its first guesses, and found no other low minimum by pushing the atoms around this pair, leaving aside any in which it goes back. Also relaxed: La–Mg1 (3.75 Å), 0.27 eV higher. That comparison is only on the relaxation's coarser k-points.", "The remaining notes are on the crystal's structure and ground state.", "Learned potentials relaxed some other structures of this formula and put them higher, and DFT didn't calculate them, so one may still be lower."]}, "run_times": {"this_property": ["The learned potential PET-OMat, relaxations of a supercell with an antisite pair (48 atoms, 2 defect positions): 24 s on 16 vCPUs (AMD EPYC).", "r²SCAN relaxation in a fixed cell, 3 runs (48 atoms, 18 k-points): from 27 s (4 steps) to 53 s (6 steps) on 16 vCPUs (AMD EPYC), summing to 1.8 min.", "r²SCAN single point, 2 runs (4 atoms): 5 s (6×6×6 k-mesh) and 7 s (12×12×12 k-mesh) on 4 vCPUs (AMD EPYC).", "r²SCAN single point (48 atoms, 144 k-points): 67 s on 16 vCPUs (AMD EPYC).", "Together these used 54 vCPU-minutes.", "Its runs, timed or not, include those on the perfect crystal."]}}